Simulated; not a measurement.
{"formula": "La2Pd4GaSn3", "space_group": "P-4m2", "property": "orbital make-up of the electronic states", "method": {"name": "r²SCAN, with Löwdin's projections of the states", "program": "our DFT code", "known_error": "In our tests on 61 crystals, our DFT code and VASP agreed within 0.05 eV on a centre and 1 point on a share nine times in ten, but another choice of orbitals often changes a share by 10 to 60% of itself, and typically moves a centre by 0.1 eV, or by 0.3 for an early metal's d and 0.7 for a metal's p."}, "notes": ["Our DFT code projects the states on free atoms' orbitals, made orthogonal by Löwdin's method, and our own script averages over energy, so counts and shares are approximate.", "A shell's centre is the mean energy of the middle 80% of its filled states, over all its element's atoms, and its marks are the means around their 10% and 90% points. Its count includes its share of the bonds, so a formally empty shell has one too.", "Energies are from the Fermi level, and states are counted down to −12 eV, or −17 for La 5d, Ga 4s, Ga 4p, Sn 5s and Sn 5p. A shell may have gaps between its marks, so its centre is a mean and needn't be a level. Weight in a distant band can pull a mark far out, and the centre too.", "Densities of states are of both spins, and are converged to about 5%, except beside narrow peaks and in dips. Those at the Fermi level are averaged over about 0.1 eV, so beside a steep edge they take in its tail.", "The rest of the states lies in shells that aren't named, such as most elements' outer s, or in no orbital, as between the atoms. Most metals' empty p shells aren't projected on, so their neighbours' counts and shares take in part of that weight.", "The d shell of La is wide enough to take in part of the neighbours' states, so its weight in the filled states and at the Fermi level can be too high.", "The f shell of La is empty in the free atom, so its count is mixed in from other states, and its weight in the filled states and at the Fermi level depends much on the projection.", "These states are calculated without spin–orbit coupling, which would split Sn 5p."], "values": {"filled_shells": {"La 5d": {"electrons_per_atom": 2.0, "centre_eV": -2.14, "lower_mark_eV": -6.6, "upper_mark_eV": -0.2}, "La 4f": {"electrons_per_atom": 0.1, "centre_eV": -1.7, "lower_mark_eV": -4.6, "upper_mark_eV": -0.2}, "Pd 4d": {"electrons_per_atom": 9.3, "centre_eV": -3.34, "lower_mark_eV": -4.6, "upper_mark_eV": -2.0}, "Ga 4s": {"electrons_per_atom": 1.2, "centre_eV": -6.29, "lower_mark_eV": -8.5, "upper_mark_eV": -1.8}, "Ga 4p": {"electrons_per_atom": 2.1, "centre_eV": -2.65, "lower_mark_eV": -6.7, "upper_mark_eV": -0.3}, "Sn 5s": {"electrons_per_atom": 1.3, "centre_eV": -7.72, "lower_mark_eV": -8.9, "upper_mark_eV": -2.7}, "Sn 5p": {"electrons_per_atom": 2.7, "centre_eV": -2.75, "lower_mark_eV": -5.0, "upper_mark_eV": -0.4}}, "states_at_the_fermi_level_per_eV_per_atom": 0.57, "mean_states_per_eV_per_atom_in_ranges_from_the_fermi_level": {"−1.5 to 0 eV": 0.59, "−0.3 to 0 eV": 0.58, "0 to 0.3 eV": 0.54, "0 to 1.5 eV": 0.43}, "shares_at_the_fermi_level_percent": {"La 5d": 32, "Sn 5p": 29, "Pd 4d": 19, "Ga 4p": 9, "La 4f": 3, "Sn 5s": 2, "Ga 4s": 1, "the rest": 6}, "states_at_the_fermi_level_per_eV_per_atom_of_its_element": {"La 5d": 0.91, "La 4f": 0.09, "Pd 4d": 0.26, "Ga 4s": 0.037, "Ga 4p": 0.52, "Sn 5s": 0.036, "Sn 5p": 0.54}}, "structure": {"cell": {"a": 4.558, "c": 10.593}, "sites": [["La", "2g", 0, 0.5, 0.2528], ["Pd", "1a", 0, 0, 0], ["Pd", "1b", 0.5, 0.5, 0], ["Pd", "2g", 0, 0.5, 0.6223], ["Ga", "1c", 0.5, 0.5, 0.5], ["Sn", "1d", 0, 0, 0.5], ["Sn", "2g", 0, 0.5, 0.8696]], "relaxed_in": "r²SCAN", "starting_structure": "a calculated one from the Alexandria database"}, "ground_state": {"method": "r²SCAN", "program": "our DFT code", "energy_above_hull_meV_per_atom": 3, "magnetic_order": "none"}, "notes_on_the_results": {"notes": ["Within 1.5 eV of the Fermi level the density of states, per eV and atom and averaged over about 0.1 eV, is highest (0.81) at −0.70 eV. Within 1.5 eV of the Fermi level it is lowest (0.33) at +1.45 eV."]}, "run_times": {"this_property": ["Our DFT code, r²SCAN single point with density of states (10 atoms, 256 k-points, 1,575-point k-mesh for the density of states): 36 s on 16 vCPUs (AMD EPYC)."]}}